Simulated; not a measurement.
{"formula": "Al4SbAs3", "space_group": "P-43m", "property": "point defect", "of": {"defect": "Sb vacancy"}, "method": {"name": "HSE06 supercell at one k-point, with the atoms held where r²SCAN+rVV10 left them after a search in PBEsol, and corrected for its size", "program": "VASP 6.6.1, with our DFT code for the band gap and the permittivities, and pydefect 0.10.1 for the correction", "known_error": "Seven anion vacancies' levels were 0.5 eV from measured ones on average."}, "notes": ["Charges from +3 to −3 were calculated, in a supercell of 48 atoms whose images lie 10.0 Å apart. There, at one mean-value k-point, away from Γ, VASP relaxed 19 defect structures with PBEsol, and then, with r²SCAN+rVV10, the best at each charge that the defect held. A relaxation stops, often at its first step in the second functional, once it is predicted to gain under 4 meV more in the first or 8 meV in the second, and that gain is counted. One that runs out of steps may have up to 50 meV left. The size correction (after Kumagai and Oba) uses a static permittivity of 10.7.", "The remaining notes are on the crystal's structure and ground state.", "Without spin–orbit coupling, a narrow gap in r²SCAN+rVV10 of a compound of Sb, Te, Hg or Tl can be too wide as well as too narrow.", "With spin–orbit coupling a gap in r²SCAN+rVV10 is usually too narrow, so it needn't be nearer the real one than the gap without."], "caution": "Some of these results are doubtful; see the notes after them.", "structure": {"cell": {"a": 5.79}, "sites": [["Al", "4e", 0.2591, 0.2591, 0.2591], ["Sb", "1a", 0, 0, 0], ["As", "3c", 0, 0.5, 0.5]], "relaxed_in": "r²SCAN+rVV10", "starting_structure": "an ordered model of a disordered alloy, made by putting other elements into a structure from the Materials Project or the Crystallography Open Database and relaxing it with the learned potential PET-OMat"}, "values": {"host_band_gap_eV": 1.36, "stable_charges": [3, 1, -1], "further_charges_may_be_stable": true, "transition_levels": [{"charges": "+3/+1", "above_valence_band_eV": 0.12, "below_conduction_band_eV": 1.24}, {"charges": "+1/-1", "above_valence_band_eV": 0.99, "below_conduction_band_eV": 0.37}]}, "ground_state": {"method": "r²SCAN+rVV10", "program": "our DFT code", "energy_above_hull_meV_per_atom": 30, "magnetic_order": "none"}, "repeats": [{"of": "the study of a defect in HSE06", "report": ["Our DFT code repeated one HSE06 run for each charge that counts, on the structure that was picked from VASP's runs, with its own PAW files. Counting from the valence-band top, it has (+3/+1) at 0.06 eV (0.12 eV); (+1/−1) at 0.95 eV (0.99 eV). VASP's values are in brackets. The gap, the step from the supercell's k-point to the true valence-band top and the permittivity weren't repeated. Our DFT code's orbitals weren't examined, so VASP's runs decide which states count."], "run_times": {"this_calculation": ["Our DFT code, HSE06 single point, 6 runs (1 k-point): from 37 s (48 atoms) to 80 s (47 atoms, spin-polarised, charged cell) on 16 vCPUs (AMD EPYC), summing to 5.0 min.", "pydefect, finite-size charge corrections, 4 runs: 2 s each on 4 vCPUs, summing to 8 s.", "Our DFT code, r²SCAN+rVV10 single point with band energies (8 atoms, 5×5×5 k-mesh, bands at 26 k-points): 10 s on 4 vCPUs (AMD EPYC).", "Together these used 82 vCPU-minutes."]}}], "notes_on_the_results": {"notes": ["VASP then ran HSE06 on five of the defect's structures and on the perfect cell, with the atoms held. Those are the states that were stable in r²SCAN or might become so, and the hybrid hasn't tested any other charge. The valence-band top is the perfect cell's highest level, moved by r²SCAN's step from its k-point to the true top, and the gap of 1.4 eV is HSE06's by our DFT code. These values leave out spin–orbit coupling, which narrows the ground state's gap by 0.14 eV.", "As the Fermi level rises through the gap, the defect's charge goes from +3 to +1, then −1. (+3/+1) lies 0.12 eV above the valence-band top and 1.24 eV below the conduction-band bottom. It takes more than one electron at once, but there the charge +2 lies 0.08 eV higher, so near that a negative U isn't shown. (+1/−1) lies 0.99 eV above the valence-band top and 0.37 eV below the conduction-band bottom. It takes more than one electron at once, but there the charge 0 lies 0.08 eV higher, so near that a negative U isn't shown.", "Counting from the valence-band top, the study from r²SCAN+rVV10's energies, in the same gap, has (+1/−1) at 0.94 eV.", "At a charge of +3, its 4 nearest Al (at first 2.60 Å away) move about 0.35 Å outwards. At a charge of +1, its 4 nearest Al (at first 2.60 Å away) move about 0.2 Å inwards. At a charge of −1, its 4 nearest Al (at first 2.60 Å away) move about 0.5 Å inwards.", "That near the valence-band top, and at so high a charge, (+3/+1) may not lie in the gap at all, given the error of the correction for the cell's size.", "The study in r²SCAN has these doubts, which the hybrid hasn't tested. With the Fermi level at the conduction-band bottom, As on Sb's site and a distant vacancy of As together cost 1.1 eV less, so there this vacancy may turn into such a pair."]}, "run_times": {"this_property": ["Our DFT code, r²SCAN single point, 2 runs (8 atoms): 7 s (54 k-points) and 8 s (256 k-points) on 4 vCPUs (AMD EPYC).", "Our DFT code, r²SCAN single point with band energies, 3 runs (8 atoms): from 5 s (54 k-points, bands at 2 k-points) to 8 s (54 k-points, bands at 19 k-points) on 4 vCPUs (AMD EPYC), summing to 19 s.", "Our DFT code, HSE06 single point with band energies (8 atoms, 5×5×5 k-mesh, bands at 1 k-point): 29 s on 16 vCPUs (AMD EPYC).", "Our DFT code, r²SCAN DFPT Γ-point phonons, permittivity and Born charges with their ground state (8 atoms, 108 k-points, 500-point k-mesh for the density and further k-points of its own for the field's response): 20 s on 16 vCPUs (AMD EPYC).", "pydefect, finite-size charge corrections, 26 runs: 2 to 3 s each on 4 vCPUs, summing to 55 s.", "Its runs, timed or not, include those on the perfect crystal, and the semilocal search for the defect's structures."]}}